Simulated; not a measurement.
{"film": "amorphous In–Ga–Zn oxide (In:Ga:Zn = 2:2:1)", "defect": "one added H", "method": "Plane-wave PAW DFT in VASP 6.6.1, with the potentials In_d, Ga_d_GW, Zn, O and H, at 450 eV, in a periodic amorphous cell of about 72 metal atoms, made self-consistent at the one k-point (¼, ¼, ¼). Each run begins with a rough one in PBEsol, which in a charged cell gives a BRMIX warning, as it starts from neutral atoms. Every run is a single point at a structure that r²SCAN relaxed in our DFT code, in a cell that a learned potential had quenched. A defect's structure is a minimum from a search about one site. It needn't be the lowest there, nor its charge the stable one. The cell has one defect for about 100 O, and a uniform background cancels any charge. Its O are matched to the perfect film's by the least movement, which also names any vacant site, and a distance from the defect is from the nearest of that site and its H. r²SCAN and LAK are meta-GGAs, and HSE06 is a screened hybrid. A quadrupole coupling, as NMR sees it, is C_Q = eQV_zz/h, where V_zz is the largest principal value in size of the electric field gradient at the nucleus, with the atoms at rest and no spin. η is that tensor's asymmetry, from 0 to 1, and near 1 the sign of C_Q means little. Q is 2.85783 for ²H, −25.58 for ¹⁷O, 772 for ¹¹⁵In, 107 for ⁷¹Ga and 122 for ⁶⁷Zn, in mb (Pyykkö, Mol. Phys. 116, 1328, 2018), the last good to 8%. The cores are frozen, so their polarisation is left out. The atoms described are any H, any hydroxyl's O, the nearest metal to any H on metal and, where electrons are trapped, the nearby metal or pair of metals whose spheres gain most s electrons in r²SCAN. Beside an H, those must also match the metals that hold the electrons in our DFT code. If that leaves no O or no metal, the most changed one is added, which is that within 4 Å whose 1s level the defect moves most, up or down. In, Ga and Zn count as bonded to O within 2.65, 2.35 and 2.5 Å, and to H within 2.45, 2.2 and 2.25, and H to O within 1.3.", "film's_making": "The film is modelled by 8 cubic, periodic and stoichiometric cells of 168 atoms, with no surface and no hydrogen of their own. A learned potential cooled each from a melt, at 10 K/ps from 1,900 to 700 K, at no pressure. r²SCAN relaxed the cells to zero pressure, though a cube keeps a shear stress of about 1 GPa, and aged them: it put a vacancy (neutral, and +2) or a proton at each O, or a hydride beside each metal atom, relaxed, undid that and relaxed again, and kept any form that was over 0.04 eV lower with no O–O or metal–metal bond. A wider search can still find lower ones. A sputtered or ALD film isn't made so, and its structure may differ.", "known_errors": "Against PySCF's r²SCAN with all electrons in 11 small molecules, the gradients at In, Ga and Zn were on average 10 to 12% too small with the usual potentials, and 2 to 4% with semicore ones, which free the next s and p shells. With either they were about 4% too small at O, and 3% too large at H. In four cells of amorphous InGaZnO₄, semicore potentials raised In's by 10%, Ga's by 9% and Zn's by 4%. No value here is corrected for that. In five defects' cells with the usual potentials, a cutoff of 600 eV or four k-points moved an element's in r²SCAN by under 1% on average. No larger cell was tried, and no second code has repeated a film.", "lab_check": "Against seven measured couplings of Zn, Ga and O in crystalline oxides and hydroxides, r²SCAN's median miss was 20%, which misses our bar of 15%, LAK's 20% and HSE06's 18%. r²SCAN's were 20 to 26% too small at three Ga, 43% at the one Zn, and up to 17% too large at three O. With semicore potentials, which we tried afterwards, its median miss was 18%. We found none at In or H, or in a film.", "series": "Quadrupole couplings: added H atoms in amorphous In–Ga–Zn oxide (In:Ga:Zn = 2:2:1)", "cell": {"name": "cell 5, site 70", "atoms_with_no_defect": "In28 Ga28 Zn14 O98", "side_Å": 12.82, "film's_density_g/cm³": 5.88}, "charge": "−1", "hydrogen_is": "H on metal", "atoms_within_4_Å_of_the_defect_or_described_below,_by_their_numbers_in_this_cell,_xyz_in_Å": "H 168: 0.00 0.00 0.00; Ga 55: -0.74 0.84 1.11; O 83: -2.61 0.43 0.40; In 24: -2.05 0.73 -1.66; O 139: 0.77 2.14 1.54; Zn 59: 0.91 2.63 -0.44; O 78: -0.98 2.46 -1.10; O 136: -0.88 -0.01 2.79; O 103: -2.14 -1.48 -1.50; O 86: 2.08 1.57 -1.53; In 16: -0.79 -2.92 -0.71; O 159: -1.61 -2.45 1.24; O 112: 1.17 -3.03 0.05; O 88: -0.55 0.54 -3.30; O 133: -1.80 2.37 1.71; Ga 33: 1.28 1.07 -3.05; O 99: 2.89 -0.41 2.00; Ga 43: -0.99 -1.85 3.01; In 9: -3.38 -1.50 0.37; In 2: 2.78 1.76 2.24; In 3: 3.41 -1.97 0.65", "about_this_form": ["The perfect film here is a lower form of the cell, to which the search for this defect led.", "This form came from a search for H on metal, which usually isn't the lowest at this charge: in r²SCAN a hydroxyl beside a metal–metal bond is often lower.", "The film doesn't go back once this defect is undone, so its changes include a lasting rearrangement."], "nuclei": [{"nucleus": "²H of atom 168", "is": "an H on metal", "neighbours_(and_how_many_O_each_metal_has)": "Ga at 1.58 Å (4 O); nearest O at 2.68 and 2.75 Å", "C_Q_MHz": {"r²SCAN": 0.067, "LAK": 0.069, "HSE06": 0.067}, "η": {"r²SCAN": 0.04, "LAK": 0.04, "HSE06": 0.04}}, {"nucleus": "¹⁷O of atom 112", "is": "the most changed O within 4 Å", "neighbours_(and_how_many_O_each_metal_has)": "Zn at 1.97 Å (4 O), In at 2.10 Å (5 O), In at 2.15 Å (5 O), In at 2.55 Å (6 O)", "from_the_defect_Å": 3.25, "in_the_perfect_film": "In at 2.08 Å (5 O), Zn at 2.11 Å (5 O), In at 2.14 Å (5 O), In at 2.19 Å (6 O)", "moved_from_there_Å": 0.58, "in_the_perfect_film_in_r²SCAN": {"C_Q_MHz": 3.35, "η": 0.99}, "C_Q_MHz": {"r²SCAN": 3.32, "LAK": 3.09, "HSE06": 3.5}, "η": {"r²SCAN": 0.57, "LAK": 0.58, "HSE06": 0.56}}, {"nucleus": "⁷¹Ga of atom 55", "is": "the nearest metal to an H on metal", "neighbours": "O at 1.89, 1.95, 2.04 and 2.04 Å; H at 1.58 Å; nearest metal Ga at 2.89 Å", "from_the_defect_Å": 1.58, "in_the_perfect_film": "O at 1.79, 1.81, 1.87 and 1.88 Å; nearest metal Ga at 2.75 Å", "moved_from_there_Å": 0.45, "in_the_perfect_film_in_r²SCAN": {"C_Q_MHz": -17.4, "η": 0.89}, "C_Q_MHz": {"r²SCAN": -29.2, "LAK": -29.2, "HSE06": -29.9}, "η": {"r²SCAN": 0.15, "LAK": 0.15, "HSE06": 0.14}}], "other_atoms_within_4_Å": {"columns": "the atom (and its neighbours), its distance from the defect in Å, C_Q in MHz in the perfect film in r²SCAN, the same here in r²SCAN, LAK and HSE06, and η here in r²SCAN", "rows": ["O 83 (In3Ga, was In2Ga) 2.68 4.21 2.74 2.53 2.91 0.36", "In 24 (5 O) 2.74 -192 215 212 225 0.68", "O 139 (InGa2Zn) 2.75 -1.44 -1.99 -1.86 -2.15 0.97", "Zn 59 (4 O) 2.82 15.5 16.3 16.6 16.7 0.77", "O 78 (In2Zn) 2.87 5.84 5.68 5.32 5.92 0.55", "O 136 (InGa2) 2.93 5.02 4.03 3.65 4.30 0.20", "O 103 (In4) 3.00 -2.20 -2.15 -2.03 -2.22 0.62", "O 86 (InGaZn) 3.01 5.60 5.20 4.74 5.43 0.34", "In 16 (5 O) 3.11 -266 160 156 169 0.75", "O 159 (In3Ga, was In2Ga) 3.18 4.02 3.66 3.42 3.82 0.57", "O 88 (In2GaZn) 3.38 -2.38 -2.52 -2.43 -2.61 0.74", "O 133 (InGa2Zn, was InGa2) 3.43 4.72 3.07 2.88 3.22 0.30", "Ga 33 (4 O) 3.48 23.6 21.3 21.3 22.4 0.57", "O 99 (In2Ga) 3.54 4.76 4.81 4.37 5.11 0.15", "Ga 43 (5 O) 3.67 11.1 11.4 11.4 11.8 0.65", "In 9 (6 O, was 5 O) 3.72 -128 -159 -158 -168 0.95", "In 2 (5 O) 3.98 -167 -152 -151 -159 0.96", "In 3 (6 O) 4.00 126 241 239 257 0.82"]}, "run_times": ["r²SCAN ground state, with core levels and field gradients, in VASP, 2 runs (168 to 169 atoms): 749 to 769 s each on 16 vCPUs (Intel Xeon).", "LAK ground state, with core levels and field gradients, in VASP (169 atoms): 822 s on 16 vCPUs (Intel Xeon).", "HSE06 ground state, with core levels and field gradients, in VASP (169 atoms): 3,463 s on 16 vCPUs (AMD EPYC)."]}